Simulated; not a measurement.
{"formula": "LiEu3SiO4Cl3", "space_group": "Pmna", "property": "electric field gradients and quadrupole couplings", "method": {"name": "r²SCAN", "program": "dft", "known_error": "In our tests on 74 crystals, none a known magnet or with a U, 83 quadrupole couplings lay typically 10% from the measured ones, but small ones can be far off, and in four salts with nearly degenerate d orbitals Fe's Mössbauer splittings were mostly 1.6 to 3 times too large."}, "notes": ["The gradients are for atoms at rest. Vzz is the tensor's principal value of largest size. A coupling is the size of eQVzz/h, for the isotope's tabulated quadrupole moment Q (Stone, IAEA, INDC(NDS)-0833, 2021). A site's number counts its element's sites in the structure's order.", "Spin–orbit coupling is left out, which can move the gradients at and beside Eu. In our tests it moved some heavy elements' by next to nothing, and Bi's in Bi₂Se₃ by over half.", "We haven't compared a gradient at Eu with measurement, so the known error doesn't cover it.", "The gradients are those of the magnetic state, whose order, uneven filling of the orbitals or slight distortion can give a site a gradient or an asymmetry that the structure's symmetry forbids. Where it makes a site's atoms differ, the largest is given. An NQR line leaves out the hyperfine field of that order, which would split it.", "The remaining notes are on the crystal's structure and ground state.", "r²SCAN can make the volume of a compound of divalent Eu 5% too small.", "r²SCAN puts europium's filled 4f states too high, so the real gap may be much wider than r²SCAN's.", "r²SCAN can choose the wrong magnetic order, or give one to a crystal that really has none."], "caution": "Some of these results are doubtful; see the notes after them.", "values": {"sites": {"Li1": {"Vzz_1e21_V_per_m2": 0.053, "asymmetry": 0.88, "isotope": "7Li", "quadrupole_coupling_size_MHz": 0.052, "highest_NQR_line_MHz": 0.029}, "Li2": {"Vzz_1e21_V_per_m2": -0.35, "asymmetry": 0.8, "isotope": "7Li", "quadrupole_coupling_size_MHz": 0.343, "highest_NQR_line_MHz": 0.189}, "Eu1": {"Vzz_1e21_V_per_m2": -20.3, "asymmetry": 0.45, "isotope": "151Eu", "quadrupole_coupling_size_MHz": 444, "highest_NQR_line_MHz": 128}, "Eu2": {"Vzz_1e21_V_per_m2": 20.8, "asymmetry": 0.14, "isotope": "151Eu", "quadrupole_coupling_size_MHz": 454, "highest_NQR_line_MHz": 136}, "Eu3": {"Vzz_1e21_V_per_m2": -15.3, "asymmetry": 0.76, "isotope": "151Eu", "quadrupole_coupling_size_MHz": 334, "highest_NQR_line_MHz": 91.9}, "Si": {"Vzz_1e21_V_per_m2": 0.49, "asymmetry": 0.63}, "O1": {"Vzz_1e21_V_per_m2": 3.31, "asymmetry": 0.08, "isotope": "17O", "quadrupole_coupling_size_MHz": 2.05, "highest_NQR_line_MHz": 0.613}, "O2": {"Vzz_1e21_V_per_m2": 3.55, "asymmetry": 0.58, "isotope": "17O", "quadrupole_coupling_size_MHz": 2.2, "highest_NQR_line_MHz": 0.623}, "O3": {"Vzz_1e21_V_per_m2": 3.26, "asymmetry": 0.38, "isotope": "17O", "quadrupole_coupling_size_MHz": 2.02, "highest_NQR_line_MHz": 0.589}, "Cl1": {"Vzz_1e21_V_per_m2": 1.34, "asymmetry": 0.82, "Vzz_axis": "along a", "isotope": "35Cl", "quadrupole_coupling_size_MHz": 2.65, "highest_NQR_line_MHz": 1.47}, "Cl2": {"Vzz_1e21_V_per_m2": -1.65, "asymmetry": 0.9, "Vzz_axis": "at 68° to its shortest bond (to Li)", "isotope": "35Cl", "quadrupole_coupling_size_MHz": 3.26, "highest_NQR_line_MHz": 1.84}}}, "structure": {"cell": {"a": 9.404, "b": 6.969, "c": 13.546}, "sites": [["Li", "2a", 0, 0, 0], ["Li", "2b", 0.5, 0, 0], ["Eu", "4f", 0.2408, 0.5, 0], ["Eu", "4g", 0.25, 0.1684, 0.25], ["Eu", "4h", 0, 0.2774, 0.6907], ["Si", "4h", 0, 0.2931, 0.3885], ["O", "4h", 0, 0.078, 0.341], ["O", "4h", 0, 0.2765, 0.5084], ["O", "8i", 0.1391, 0.4128, 0.3504], ["Cl", "4h", 0, 0.2998, 0.1071], ["Cl", "8i", 0.1834, 0.1653, 0.8742]], "relaxed_in": "r²SCAN", "starting_structure": "a measured one from the Crystallography Open Database"}, "ground_state": {"method": "r²SCAN", "program": "dft", "energy_above_hull_meV_per_atom": 1, "magnetic_order": "ferromagnetic"}, "notes_on_the_results": {"notes": ["By Löwdin's projections, Cl1's p orbital along the axis of Vzz holds 1.81 electrons, and the two across it 1.85 each on average; Cl2's p orbital along the axis of Vzz holds 1.84 electrons, and the two across it 1.82 each on average. These counts move charge from anions to cations, so they compare only between sites with like neighbours, and to about 0.03 electron. In our tests an imbalance of under 0.2 electron followed the gradient poorly.", "Where the asymmetry is near 1, Vzz's sign and axis say little."]}, "run_times": {"this_property": ["r²SCAN single point with electric field gradients (48 atoms, 48 k-points, spin-polarised): 2.7 min on 16 vCPUs (AMD EPYC).", "r²SCAN single point (48 atoms, 48 k-points, spin-polarised): 4.7 min on 16 vCPUs (AMD EPYC).", "Together these used 2.0 vCPU-hours."]}}